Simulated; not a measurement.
{"formula": "ZrGe", "space_group": "Cmcm", "property": "band gap", "method": {"name": "HSE06, without phonons or spin–orbit coupling", "program": "dft", "known_error": "In our tests HSE06 closed several narrow gaps, of up to 0.3 eV, and an optical one of 0.75 eV. A zero can also be false where the real crystal has a lower symmetry."}, "caution": "The crystal's structure or ground state is in some doubt; see the notes after the results.", "structure": {"cell": {"a": 3.826, "b": 10.145, "c": 3.867}, "sites": [["Zr", "4c", 0, 0.1425, 0.25], ["Ge", "4c", 0, 0.4122, 0.25]], "relaxed_in": "r²SCAN", "starting_structure": "a calculated one from the Alexandria database"}, "values": {"band_gap_eV": 0.0}, "measured": ["Measured on ZrGe (Pnma): band gap 0 eV (metallic, no gap)."], "ground_state": {"method": "r²SCAN", "program": "dft", "energy_above_hull_meV_per_atom": 12, "band_gap_eV": 0.0, "magnetic_order": "none"}, "notes_on_the_results": {"notes": ["The remaining notes are on the crystal's structure and ground state.", "The crystal lies 12 meV per atom above another structure of this formula, one from the Materials Project in space group Pnma."]}, "run_times": {"this_property": ["HSE06 single point with band energies (4 atoms, 300 k-points, bands at 9 k-points): 89 s on 16 vCPUs (AMD EPYC)."]}}